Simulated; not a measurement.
{"material": "amorphous Hf₀.₆Ta₀.₄O₂.₂ on InP", "family": "amorphous insulators on silicon, germanium and other cubic channels", "design": {"channel": "InP", "host": "Hf", "guest": "Ta", "share": 0.4, "nitrogen": 0}, "what": "one periodic stack of amorphous Hf₀.₆Ta₀.₄O₂.₂ and InP(001), with two interfaces", "formula": "Hf27In48Ta18O111P40", "method": "A stack is periodic, with two abrupt interfaces on InP(001), and has no native oxide, interlayer, hydrogen or fixed charge. Both of the channel's faces end in In. The insulator has just enough extra anions to take the electrons of the faces' cut bonds. The insulator was melted and quenched between the faces by the learned potential PET-MAD, with every mass set to 25 u, under restraints that keep the channel whole, its back bonds free of anions, the anions apart and the film unpolarised. Then r²SCAN relaxed it for up to about eight steps at one k-point, with the channel's inner planes held, and lined up the two sides by the potentials at their atoms. The insulator's edges are medians over 6 cells of the glass alone, which PET-MAD quenched and r²SCAN relaxed. They are from PBE0 with 1/ε∞ of exact exchange, in one snapshot of PET-MAD's zero-point and 300 K vibrations. The channel's edges are HSE06's at r²SCAN's lattice, with the valence edge raised as spin–orbit coupling raises r²SCAN's. The code is our DFT code, but for the channel's lattice and spin–orbit shift and the glass's ε∞, which are VASP's.", "check_against_measurements": {"summary": "This method failed its check, against internal photoemission from one group on 12 channels and photoemission from seven groups on silicon. Between channels, a change in the insulator's conduction edge over the channel's valence edge was 0.68 eV off (root mean square), where 0.5 was allowed and predicting no change gives 0.70. A change of insulator was 0.69 eV off for electrons, against 0.64, and 0.87 for holes, against 0.92. Without silica, both were about twice as far off as predicting no change. Against internal photoemission, the conduction edges of insulators other than silica lay 0.5 eV too low on silicon, on average, and 0.5 eV too high on germanium. Barriers for holes were 0.7 eV too high on average, and Al₂O₃'s and HfO₂'s on silicon 0.9 to 2.3 eV too high. Nine of the alloy channels weren't compared, SiGe among them. The channel's gap, which the barrier for electrons subtracts, is unchecked, as are the density, the permittivity and the bonds.", "properties": {}}, "caveats": ["The potential feels no long-range field, and it sets where the ions near the interface end up, and so the interface's dipole. Melting eight pairs again in r²SCAN moved their mean barriers by up to 0.7 eV, and the standard errors leave that out.", "A stack has a gap if r²SCAN gives it over 0.3 eV at its one k-point. The others are averaged in, and the mean is unsound if they are the majority.", "By our own rule, a cell is partly crystallised if its cations' strongest Bragg peak is over half a perfect crystal's. Glassy ones have 0.15 to 0.4 of it, and some lie between.", "The hybrid's gaps of these glasses can miss those of real films by about 2 eV either way. Silica's is 9.9 eV against a measured 8.9 (Afanas'ev and Stesmans, 2000)."], "this_stack": {"electron_barrier_ev": 2.275, "hole_barrier_ev": 2.307, "r2scan_gap_at_one_k_point_ev": 1.904}, "mean_of_all_stacks": {"electron_barrier_ev": 2.285, "hole_barrier_ev": 2.296, "percent_with_a_gap": 100.0}, "partly_crystallised": false, "strongest_bragg_peak_of_the_cations": 0.19, "mean_atom_of_the_channel_faces": {"bonds_to_insulator_anions": 2.375, "bonds_to_insulator_cations": 0.062, "bonds_along_the_face": 0.0, "share_with_under_four_bonds": 0.0}, "largest_force_left_ev_angstrom": 0.064, "quench_ps": 13.8, "structure_from_learned_potential": {"lattice_angstrom": [[11.81, 0.0, 0.0], [0.0, 11.81, 0.0], [0.0, 0.0, 33.631]], "sites_fractional": [["In", 0.0079, 0.9908, 0.4315], ["In", 0.2329, 0.2174, 0.4377], ["In", 0.994, 0.5059, 0.4267], ["In", 0.2658, 0.7471, 0.4434], ["In", 0.4646, 0.9794, 0.432], ["In", 0.7707, 0.2751, 0.4396], ["In", 0.5239, 0.5266, 0.4397], ["In", 0.7582, 0.7411, 0.4441], ["P", 0.1221, 0.3628, 0.3952], ["P", 0.3708, 0.1263, 0.39], ["P", 0.132, 0.8613, 0.3914], ["P", 0.3772, 0.6219, 0.3963], ["P", 0.6247, 0.3767, 0.397], ["P", 0.8714, 0.1255, 0.3974], ["P", 0.6252, 0.8703, 0.399], ["P", 0.8646, 0.6335, 0.3886], ["In", 0.996, 0.2453, 0.3502], ["In", 0.2456, 0.9957, 0.3496], ["In", 0.0004, 0.7512, 0.3489], ["In", 0.2483, 0.4962, 0.3525], ["In", 0.5015, 0.2532, 0.351], ["In", 0.7443, 0.9974, 0.3526], ["In", 0.5012, 0.7498, 0.3516], ["In", 0.7451, 0.4969, 0.3497], ["P", 0.125, 0.125, 0.3073], ["P", 0.375, 0.375, 0.3073], ["P", 0.125, 0.625, 0.3073], ["P", 0.375, 0.875, 0.3073], ["P", 0.625, 0.125, 0.3073], ["P", 0.875, 0.375, 0.3073], ["P", 0.625, 0.625, 0.3073], ["P", 0.875, 0.875, 0.3073], ["In", 0.0, 0.0, 0.2634], ["In", 0.25, 0.25, 0.2634], ["In", 0.0, 0.5, 0.2634], ["In", 0.25, 0.75, 0.2634], ["In", 0.5, 0.0, 0.2634], ["In", 0.75, 0.25, 0.2634], ["In", 0.5, 0.5, 0.2634], ["In", 0.75, 0.75, 0.2634], ["P", 0.125, 0.375, 0.2195], ["P", 0.375, 0.125, 0.2195], ["P", 0.125, 0.875, 0.2195], ["P", 0.375, 0.625, 0.2195], ["P", 0.625, 0.375, 0.2195], ["P", 0.875, 0.125, 0.2195], ["P", 0.625, 0.875, 0.2195], ["P", 0.875, 0.625, 0.2195], ["In", 0.0, 0.25, 0.1756], ["In", 0.25, 0.0, 0.1756], ["In", 0.0, 0.75, 0.1756], ["In", 0.25, 0.5, 0.1756], ["In", 0.5, 0.25, 0.1756], ["In", 0.75, 0.0, 0.1756], ["In", 0.5, 0.75, 0.1756], ["In", 0.75, 0.5, 0.1756], ["P", 0.125, 0.125, 0.1317], ["P", 0.375, 0.375, 0.1317], ["P", 0.125, 0.625, 0.1317], ["P", 0.375, 0.875, 0.1317], ["P", 0.625, 0.125, 0.1317], ["P", 0.875, 0.375, 0.1317], ["P", 0.625, 0.625, 0.1317], ["P", 0.875, 0.875, 0.1317], ["In", 0.0009, 0.0021, 0.0892], ["In", 0.2499, 0.2539, 0.0852], ["In", 0.9976, 0.5025, 0.0864], ["In", 0.254, 0.748, 0.0888], ["In", 0.4981, 0.0027, 0.0858], ["In", 0.7495, 0.2521, 0.088], ["In", 0.5074, 0.4895, 0.0871], ["In", 0.7519, 0.7501, 0.0864], ["P", 0.1242, 0.3849, 0.0398], ["P", 0.373, 0.1263, 0.0404], ["P", 0.1285, 0.8772, 0.0484], ["P", 0.3798, 0.619, 0.0462], ["P", 0.6325, 0.3692, 0.0401], ["P", 0.8831, 0.1348, 0.0459], ["P", 0.6337, 0.8814, 0.0406], ["P", 0.8758, 0.6268, 0.0401], ["In", 0.994, 0.2597, 0.9968], ["In", 0.2248, 0.0083, 0.9989], ["In", 0.0195, 0.7479, 0.0022], ["In", 0.2405, 0.524, 0.998], ["In", 0.5237, 0.2197, 0.9956], ["In", 0.7957, 0.9854, 0.0023], ["In", 0.5081, 0.7397, 0.004], ["In", 0.7418, 0.5116, 0.9937], ["O", 0.2754, 0.3898, 0.6837], ["O", 0.5498, 0.1764, 0.6477], ["O", 0.4285, 0.2999, 0.5567], ["O", 0.7922, 0.5321, 0.7189], ["Hf", 0.2792, 0.3182, 0.7377], ["Ta", 0.9862, 0.8891, 0.9204], ["O", 0.4121, 0.7176, 0.494], ["O", 0.7359, 0.2245, 0.5869], ["O", 0.1369, 0.8913, 0.9445], ["O", 0.2032, 0.4815, 0.745], ["O", 0.6762, 0.9566, 0.8494], ["O", 0.4698, 0.1899, 0.815], ["Hf", 0.1332, 0.1541, 0.9199], ["O", 0.4271, 0.1018, 0.5837], ["O", 0.8312, 0.9056, 0.8988], ["O", 0.8256, 0.4311, 0.5655], ["O", 0.1805, 0.7915, 0.4982], ["O", 0.5808, 0.8785, 0.9261], ["Ta", 0.8655, 0.8979, 0.5172], ["O", 0.3056, 0.1003, 0.5191], ["O", 0.4199, 0.3832, 0.7672], ["Hf", 0.0693, 0.9799, 0.8282], ["O", 0.3122, 0.9186, 0.4551], ["O", 0.9407, 0.075, 0.726], ["Hf", 0.6024, 0.8767, 0.7545], ["O", 0.8619, 0.4177, 0.461], ["Hf", 0.8306, 0.5059, 0.5108], ["O", 0.654, 0.1578, 0.8781], ["O", 0.8426, 0.2928, 0.7194], ["O", 0.9236, 0.8831, 0.9747], ["Hf", 0.2646, 0.7726, 0.9373], ["Ta", 0.0931, 0.0527, 0.7282], ["O", 0.9657, 0.1615, 0.6257], ["O", 0.0215, 0.1385, 0.804], ["Ta", 0.4663, 0.0035, 0.5365], ["O", 0.7372, 0.9682, 0.7461], ["Ta", 0.1663, 0.3893, 0.645], ["O", 0.1342, 0.6579, 0.554], ["O", 0.6846, 0.5536, 0.7934], ["O", 0.8045, 0.4045, 0.6402], ["O", 0.5325, 0.9989, 0.7161], ["O", 0.4575, 0.7012, 0.869], ["O", 0.0292, 0.4073, 0.6781], ["O", 0.1773, 0.2421, 0.8698], ["Hf", 0.2057, 0.9708, 0.5023], ["O", 0.2144, 0.3302, 0.54], ["Ta", 0.0534, 0.755, 0.5947], ["Hf", 0.664, 0.524, 0.8555], ["O", 0.6918, 0.588, 0.5483], ["O", 0.6322, 0.6383, 0.4683], ["O", 0.1687, 0.6755, 0.9765], ["Hf", 0.9194, 0.3954, 0.9076], ["Hf", 0.5625, 0.2233, 0.5916], ["O", 0.4966, 0.9518, 0.7994], ["Ta", 0.5232, 0.5053, 0.7747], ["O", 0.0258, 0.4068, 0.7983], ["O", 0.0316, 0.286, 0.9369], ["O", 0.2276, 0.2585, 0.6221], ["O", 0.459, 0.6717, 0.5663], ["O", 0.4718, 0.0281, 0.8722], ["O", 0.1121, 0.9518, 0.7701], ["Hf", 0.0435, 0.666, 0.8667], ["O", 0.7886, 0.0741, 0.9511], ["O", 0.9791, 0.6128, 0.7522], ["O", 0.7701, 0.7408, 0.7238], ["Hf", 0.8959, 0.2927, 0.6008], ["Hf", 0.6839, 0.0186, 0.9119], ["O", 0.8733, 0.6462, 0.4828], ["O", 0.3308, 0.898, 0.5427], ["O", 0.5513, 0.0904, 0.9532], ["O", 0.2954, 0.4712, 0.9432], ["O", 0.7301, 0.2551, 0.499], ["O", 0.4204, 0.7001, 0.9492], ["Ta", 0.7037, 0.5017, 0.5976], ["O", 0.2906, 0.1046, 0.9356], ["O", 0.1587, 0.1959, 0.7301], ["O", 0.2411, 0.0212, 0.8314], ["O", 0.9843, 0.7296, 0.9196], ["O", 0.7065, 0.782, 0.7946], ["O", 0.2866, 0.5339, 0.5277], ["Hf", 0.0367, 0.6888, 0.5], ["O", 0.5516, 0.8725, 0.5417], ["O", 0.9995, 0.5187, 0.5219], ["Ta", 0.4278, 0.4251, 0.9185], ["O", 0.4255, 0.6151, 0.7916], ["O", 0.6814, 0.6109, 0.6373], ["Ta", 0.3721, 0.4005, 0.5157], ["Hf", 0.4205, 0.001, 0.9301], ["O", 0.0151, 0.5156, 0.8881], ["Hf", 0.9965, 0.0509, 0.5824], ["Hf", 0.8157, 0.6528, 0.7703], ["Hf", 0.3841, 0.328, 0.8292], ["O", 0.6123, 0.0986, 0.5502], ["O", 0.0998, 0.1178, 0.979], ["O", 0.956, 0.2872, 0.8618], ["O", 0.0441, 0.9768, 0.5281], ["Hf", 0.1348, 0.4751, 0.5583], ["O", 0.3125, 0.7977, 0.8166], ["O", 0.0411, 0.3808, 0.5963], ["O", 0.815, 0.0379, 0.492], ["O", 0.2195, 0.6834, 0.8863], ["O", 0.5441, 0.4241, 0.8267], ["O", 0.64, 0.6462, 0.9692], ["O", 0.9468, 0.775, 0.5491], ["Hf", 0.568, 0.7105, 0.5231], ["O", 0.4099, 0.2978, 0.8875], ["O", 0.9923, 0.6549, 0.6259], ["O", 0.2333, 0.3038, 0.799], ["O", 0.1085, 0.6217, 0.4523], ["O", 0.3524, 0.8971, 0.9734], ["O", 0.047, 0.8432, 0.8619], ["O", 0.3413, 0.4897, 0.8548], ["O", 0.8958, 0.9488, 0.8131], ["O", 0.5507, 0.5258, 0.9021], ["Hf", 0.6572, 0.6472, 0.6956], ["Hf", 0.2821, 0.1942, 0.5702], ["O", 0.6963, 0.6905, 0.874], ["Hf", 0.7891, 0.827, 0.8445], ["O", 0.0309, 0.9075, 0.6151], ["O", 0.1562, 0.6224, 0.8181], ["O", 0.2138, 0.504, 0.6112], ["Hf", 0.5702, 0.7093, 0.9169], ["O", 0.2172, 0.792, 0.6063], ["O", 0.3583, 1.0, 0.6542], ["O", 0.1404, 0.9762, 0.6828], ["Ta", 0.3676, 0.9331, 0.8382], ["O", 0.9001, 0.689, 0.8267], ["O", 0.8571, 0.4125, 0.9638], ["O", 0.4998, 0.3596, 0.9604], ["O", 0.778, 0.4342, 0.8778], ["O", 0.3838, 0.1946, 0.7151], ["O", 0.5516, 0.7632, 0.715], ["O", 0.5069, 0.0445, 0.4857], ["O", 0.0406, 0.0379, 0.8907], ["O", 0.9502, 0.8512, 0.4696], ["Ta", 0.7675, 0.1407, 0.5343], ["Ta", 0.872, 0.4156, 0.6926], ["O", 0.7078, 0.1489, 0.7969], ["O", 0.3329, 0.8831, 0.8931], ["O", 0.5648, 0.5266, 0.7216], ["Hf", 0.837, 0.0642, 0.7738], ["Hf", 0.2126, 0.947, 0.6309], ["O", 0.1351, 0.0856, 0.4611], ["Ta", 0.0764, 0.2716, 0.8278], ["Ta", 0.5925, 0.0989, 0.8317], ["Hf", 0.3143, 0.719, 0.544], ["O", 0.5896, 0.4, 0.5981], ["O", 0.3312, 0.3322, 0.4689], ["O", 0.5036, 0.4672, 0.4974], ["O", 0.8384, 0.9893, 0.5651], ["Ta", 0.4572, 0.0931, 0.6832], ["O", 0.9212, 0.193, 0.5496], ["O", 0.1762, 0.0612, 0.5886], ["Ta", 0.0935, 0.5344, 0.777], ["Ta", 0.3322, 0.6482, 0.843], ["O", 0.736, 0.8146, 0.5052]]}, "structure_after_r2scan": {"lattice_angstrom": [[11.81, 0.0, 0.0], [0.0, 11.81, 0.0], [0.0, 0.0, 33.631]], "sites_fractional": [["In", 0.0088, 0.9918, 0.433], ["In", 0.2333, 0.2191, 0.4391], ["In", 0.9962, 0.5077, 0.4282], ["In", 0.2641, 0.7475, 0.4461], ["In", 0.463, 0.9791, 0.4339], ["In", 0.7736, 0.2769, 0.4421], ["In", 0.5243, 0.5284, 0.4412], ["In", 0.7587, 0.7426, 0.4471], ["P", 0.1233, 0.3641, 0.3961], ["P", 0.3709, 0.127, 0.3914], ["P", 0.1322, 0.861, 0.3931], ["P", 0.3763, 0.6232, 0.3979], ["P", 0.6259, 0.3772, 0.3988], ["P", 0.8715, 0.1261, 0.3988], ["P", 0.6254, 0.8709, 0.4006], ["P", 0.865, 0.6353, 0.3907], ["In", 0.9966, 0.2459, 0.351], ["In", 0.2457, 0.9957, 0.3504], ["In", 0.0005, 0.7516, 0.3496], ["In", 0.2496, 0.4971, 0.353], ["In", 0.5022, 0.2536, 0.3518], ["In", 0.7441, 0.9973, 0.3533], ["In", 0.5016, 0.7499, 0.3527], ["In", 0.7466, 0.4981, 0.3508], ["P", 0.125, 0.125, 0.3073], ["P", 0.375, 0.375, 0.3073], ["P", 0.125, 0.625, 0.3073], ["P", 0.375, 0.875, 0.3073], ["P", 0.625, 0.125, 0.3073], ["P", 0.875, 0.375, 0.3073], ["P", 0.625, 0.625, 0.3073], ["P", 0.875, 0.875, 0.3073], ["In", 0.0, 0.0, 0.2634], ["In", 0.25, 0.25, 0.2634], ["In", 0.0, 0.5, 0.2634], ["In", 0.25, 0.75, 0.2634], ["In", 0.5, 0.0, 0.2634], ["In", 0.75, 0.25, 0.2634], ["In", 0.5, 0.5, 0.2634], ["In", 0.75, 0.75, 0.2634], ["P", 0.125, 0.375, 0.2195], ["P", 0.375, 0.125, 0.2195], ["P", 0.125, 0.875, 0.2195], ["P", 0.375, 0.625, 0.2195], ["P", 0.625, 0.375, 0.2195], ["P", 0.875, 0.125, 0.2195], ["P", 0.625, 0.875, 0.2195], ["P", 0.875, 0.625, 0.2195], ["In", 0.0, 0.25, 0.1756], ["In", 0.25, 0.0, 0.1756], ["In", 0.0, 0.75, 0.1756], ["In", 0.25, 0.5, 0.1756], ["In", 0.5, 0.25, 0.1756], ["In", 0.75, 0.0, 0.1756], ["In", 0.5, 0.75, 0.1756], ["In", 0.75, 0.5, 0.1756], ["P", 0.125, 0.125, 0.1317], ["P", 0.375, 0.375, 0.1317], ["P", 0.125, 0.625, 0.1317], ["P", 0.375, 0.875, 0.1317], ["P", 0.625, 0.125, 0.1317], ["P", 0.875, 0.375, 0.1317], ["P", 0.625, 0.625, 0.1317], ["P", 0.875, 0.875, 0.1317], ["In", 0.0017, 0.0007, 0.0894], ["In", 0.251, 0.2512, 0.0858], ["In", 0.9979, 0.5011, 0.0868], ["In", 0.2549, 0.7459, 0.0892], ["In", 0.4993, 0.0015, 0.0862], ["In", 0.7481, 0.2527, 0.0882], ["In", 0.5073, 0.4895, 0.0868], ["In", 0.7505, 0.7496, 0.0864], ["P", 0.1227, 0.3792, 0.0411], ["P", 0.3696, 0.1201, 0.041], ["P", 0.1255, 0.8711, 0.049], ["P", 0.3792, 0.6183, 0.046], ["P", 0.6284, 0.3648, 0.0396], ["P", 0.8799, 0.1315, 0.0469], ["P", 0.6308, 0.8789, 0.0404], ["P", 0.8725, 0.6227, 0.0407], ["In", 0.9904, 0.2551, 0.9985], ["In", 0.2229, 0.9993, 0.9996], ["In", 0.0168, 0.7416, 0.0029], ["In", 0.2394, 0.5173, 1.0], ["In", 0.5176, 0.2142, 0.9959], ["In", 0.7932, 0.9827, 0.0034], ["In", 0.4933, 0.7503, 0.0024], ["In", 0.7376, 0.5085, 0.9948], ["O", 0.2741, 0.3907, 0.6879], ["O", 0.5479, 0.1769, 0.6502], ["O", 0.4294, 0.3044, 0.5589], ["O", 0.7572, 0.5436, 0.7171], ["Hf", 0.2726, 0.307, 0.7395], ["Ta", 0.98, 0.878, 0.9219], ["O", 0.4086, 0.7216, 0.4968], ["O", 0.7379, 0.2267, 0.5916], ["O", 0.133, 0.88, 0.9462], ["O", 0.1894, 0.4667, 0.7503], ["O", 0.6714, 0.9432, 0.852], ["O", 0.4625, 0.1766, 0.8181], ["Hf", 0.1262, 0.1411, 0.9226], ["O", 0.4284, 0.1052, 0.5862], ["O", 0.8242, 0.8901, 0.901], ["O", 0.8277, 0.4326, 0.5689], ["O", 0.1771, 0.7942, 0.5013], ["O", 0.5727, 0.8672, 0.9288], ["Ta", 0.8645, 0.905, 0.5194], ["O", 0.3051, 0.1028, 0.5217], ["O", 0.4115, 0.3682, 0.7698], ["Hf", 0.0629, 0.9671, 0.8293], ["O", 0.3102, 0.9199, 0.4574], ["O", 0.9327, 0.0747, 0.728], ["Hf", 0.5988, 0.8651, 0.7529], ["O", 0.8668, 0.4188, 0.4621], ["Hf", 0.8316, 0.5007, 0.5132], ["O", 0.6456, 0.1443, 0.8796], ["O", 0.8598, 0.3269, 0.7246], ["O", 0.9197, 0.8772, 0.9761], ["Hf", 0.2578, 0.7593, 0.9378], ["Ta", 0.0844, 0.0461, 0.7297], ["O", 0.9663, 0.1652, 0.6296], ["O", 0.0168, 0.1265, 0.8066], ["Ta", 0.4668, 0.0066, 0.5388], ["O", 0.7365, 0.9581, 0.7485], ["Ta", 0.1704, 0.3945, 0.6467], ["O", 0.1293, 0.6592, 0.5568], ["O", 0.6698, 0.5447, 0.7944], ["O", 0.8125, 0.4231, 0.6444], ["O", 0.5363, 0.9971, 0.7174], ["O", 0.4496, 0.6881, 0.8691], ["O", 0.035, 0.4228, 0.6781], ["O", 0.1735, 0.2296, 0.8729], ["Hf", 0.2052, 0.9737, 0.5042], ["O", 0.2152, 0.3325, 0.5424], ["Ta", 0.0493, 0.758, 0.5972], ["Hf", 0.6552, 0.5101, 0.8573], ["O", 0.6909, 0.5866, 0.55], ["O", 0.6258, 0.646, 0.4701], ["O", 0.1654, 0.6674, 0.9786], ["Hf", 0.9115, 0.383, 0.909], ["Hf", 0.5634, 0.2272, 0.5945], ["O", 0.4934, 0.9406, 0.8014], ["Ta", 0.5103, 0.4937, 0.7759], ["O", 0.0215, 0.3986, 0.8046], ["O", 0.0266, 0.2758, 0.9383], ["O", 0.2313, 0.2609, 0.6249], ["O", 0.4559, 0.6755, 0.5688], ["O", 0.4654, 0.0148, 0.874], ["O", 0.102, 0.9419, 0.7709], ["Hf", 0.0367, 0.6543, 0.8675], ["O", 0.7855, 0.067, 0.9512], ["O", 0.9497, 0.5659, 0.745], ["O", 0.729, 0.7457, 0.7268], ["Hf", 0.8966, 0.3002, 0.607], ["Hf", 0.679, 0.0066, 0.9134], ["O", 0.8692, 0.6452, 0.4864], ["O", 0.3303, 0.9016, 0.5451], ["O", 0.5449, 0.0805, 0.9546], ["O", 0.2813, 0.4653, 0.9437], ["O", 0.7383, 0.2687, 0.5031], ["O", 0.4132, 0.6851, 0.9485], ["Ta", 0.7049, 0.5051, 0.6006], ["O", 0.2831, 0.0875, 0.939], ["O", 0.1517, 0.1876, 0.7331], ["O", 0.2341, 0.0092, 0.8331], ["O", 0.9821, 0.7182, 0.9217], ["O", 0.695, 0.7723, 0.7977], ["O", 0.2849, 0.5368, 0.5298], ["Hf", 0.0324, 0.6905, 0.5027], ["O", 0.5509, 0.8752, 0.545], ["O", 0.9994, 0.5177, 0.5241], ["Ta", 0.4148, 0.42, 0.9196], ["O", 0.409, 0.6002, 0.7927], ["O", 0.6672, 0.6184, 0.6373], ["Ta", 0.3709, 0.4033, 0.5175], ["Hf", 0.4168, 0.9882, 0.9315], ["O", 0.0029, 0.5061, 0.8892], ["Hf", 0.9967, 0.0579, 0.5851], ["Hf", 0.7915, 0.6446, 0.7694], ["Hf", 0.3777, 0.3146, 0.8322], ["O", 0.6131, 0.1075, 0.5517], ["O", 0.094, 0.1101, 0.9815], ["O", 0.9515, 0.2713, 0.8647], ["O", 0.043, 0.9831, 0.5303], ["Hf", 0.1354, 0.4771, 0.5602], ["O", 0.303, 0.7871, 0.8182], ["O", 0.0448, 0.3826, 0.599], ["O", 0.8146, 0.0468, 0.4951], ["O", 0.2093, 0.6713, 0.8868], ["O", 0.5348, 0.4123, 0.8285], ["O", 0.635, 0.6427, 0.9702], ["O", 0.9449, 0.7807, 0.5515], ["Hf", 0.5651, 0.7121, 0.5254], ["O", 0.4019, 0.2882, 0.8906], ["O", 0.9873, 0.6621, 0.6302], ["O", 0.2272, 0.2907, 0.8017], ["O", 0.1072, 0.6242, 0.4555], ["O", 0.3532, 0.8801, 0.9755], ["O", 0.0332, 0.8299, 0.8624], ["O", 0.3332, 0.4789, 0.858], ["O", 0.8886, 0.938, 0.8152], ["O", 0.5448, 0.5149, 0.9041], ["Hf", 0.6246, 0.6452, 0.6947], ["Hf", 0.284, 0.1974, 0.5727], ["O", 0.6914, 0.6763, 0.8752], ["Hf", 0.7847, 0.815, 0.8455], ["O", 0.0297, 0.9116, 0.6167], ["O", 0.1417, 0.6146, 0.8174], ["O", 0.218, 0.5085, 0.6129], ["Hf", 0.5662, 0.697, 0.9183], ["O", 0.2143, 0.7938, 0.608], ["O", 0.3578, 0.9969, 0.6558], ["O", 0.1355, 0.9735, 0.6842], ["Ta", 0.3616, 0.9215, 0.8394], ["O", 0.8935, 0.6734, 0.823], ["O", 0.8534, 0.4052, 0.9655], ["O", 0.4806, 0.3562, 0.9633], ["O", 0.7687, 0.4198, 0.8795], ["O", 0.378, 0.1858, 0.7169], ["O", 0.521, 0.7621, 0.7149], ["O", 0.506, 0.0434, 0.4878], ["O", 0.0349, 0.0243, 0.8926], ["O", 0.9482, 0.854, 0.472], ["Ta", 0.7708, 0.1495, 0.5379], ["Ta", 0.8822, 0.45, 0.6981], ["O", 0.7022, 0.1389, 0.7992], ["O", 0.3265, 0.871, 0.8944], ["O", 0.5372, 0.523, 0.7225], ["Hf", 0.8317, 0.0552, 0.7761], ["Hf", 0.2111, 0.9483, 0.6325], ["O", 0.1344, 0.0878, 0.463], ["Ta", 0.0733, 0.2587, 0.8309], ["Ta", 0.5866, 0.0843, 0.8329], ["Hf", 0.3111, 0.7222, 0.5468], ["O", 0.5923, 0.4014, 0.6019], ["O", 0.3296, 0.3348, 0.4708], ["O", 0.5016, 0.4721, 0.4995], ["O", 0.8384, 0.9963, 0.5679], ["Ta", 0.4571, 0.0892, 0.6848], ["O", 0.9231, 0.2013, 0.5542], ["O", 0.1758, 0.0661, 0.5915], ["Ta", 0.0748, 0.5225, 0.778], ["Ta", 0.3236, 0.637, 0.8438], ["O", 0.7363, 0.8202, 0.5077]]}, "definitions": "The barrier for holes is the channel's valence edge less the insulator's, and that for electrons is the insulator's conduction edge less the channel's. By our own rule, the glass's valence edge passes over one filled level for every 20 anions, which in oxides usually puts it 0.2 to 0.7 eV under the highest, and with nitrogen can put it further. Its conduction edge passes over up to as many empty levels that are spread over fewer than ten atoms.", "run_times": ["r²SCAN and HSE06 on the channel's crystal in our DFT code (8 atoms): 28 s on 16 vCPUs (AMD EPYC).", "melt, quench and vibrations of the glass with PET-MAD, 6 runs (96 atoms): 2,324 to 2,488 s each on 4 vCPUs (AMD EPYC).", "r²SCAN relaxation of the glass in our DFT code, 6 runs (96 atoms): 133 to 468 s each on 16 vCPUs (AMD EPYC, Intel Xeon).", "levels of the glass in our DFT code, once with HSE06 and twice with dielectric-dependent PBE0, 6 runs (96 atoms): 323 to 641 s each on 16 vCPUs (AMD EPYC, Intel Xeon).", "melt and quench of the insulator on the channel with PET-MAD, 10 runs (244 atoms): 1,042 to 1,376 s each on 16 vCPUs (AMD EPYC).", "r²SCAN relaxation of the stack in our DFT code, 10 runs (244 atoms): 355 to 905 s each on 16 vCPUs (AMD EPYC, Intel Xeon)."]}